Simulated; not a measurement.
{"material": "amorphous GaNdO₃ on InGaAs₂", "family": "amorphous insulators on silicon, germanium and other cubic channels", "design": {"channel": "InGaAs2", "host": "Ga", "guest": "Nd", "share": 0.5, "nitrogen": 0}, "what": "one periodic stack of amorphous GaNdO₃ and InGaAs₂(001), with two interfaces", "formula": "Ga53In24Nd29As40O99", "method": "A stack is periodic, with two abrupt interfaces on InGaAs₂(001), and has no native oxide, interlayer, hydrogen or fixed charge. Both of the channel's faces end in Ga and In. The insulator has just enough extra anions to take the electrons of the faces' cut bonds. The channel is an unstrained, ordered cell of eight atoms, and not a random alloy. The insulator was melted and quenched between the faces by the learned potential PET-MAD, with every mass set to 25 u, under restraints that keep the channel whole, its back bonds free of anions, the anions apart and the film unpolarised. Then r²SCAN relaxed it for up to about eight steps at one k-point, with the channel's inner planes held, and lined up the two sides by the potentials at their atoms. The insulator's edges are medians over 6 cells of the glass alone, which PET-MAD quenched and r²SCAN relaxed. They are from PBE0 with 1/ε∞ of exact exchange, in one snapshot of PET-MAD's zero-point and 300 K vibrations. The channel's edges are HSE06's at r²SCAN's lattice, with the valence edge raised as spin–orbit coupling raises r²SCAN's. The code is our DFT code, but for the channel's lattice and spin–orbit shift and the glass's ε∞, which are VASP's.", "check_against_measurements": {"summary": "This method failed its check, against internal photoemission from one group on 12 channels and photoemission from seven groups on silicon. Between channels, a change in the insulator's conduction edge over the channel's valence edge was 0.68 eV off (root mean square), where 0.5 was allowed and predicting no change gives 0.70. A change of insulator was 0.69 eV off for electrons, against 0.64, and 0.87 for holes, against 0.92. Without silica, both were about twice as far off as predicting no change. Against internal photoemission, the conduction edges of insulators other than silica lay 0.5 eV too low on silicon, on average, and 0.5 eV too high on germanium. Barriers for holes were 0.7 eV too high on average, and Al₂O₃'s and HfO₂'s on silicon 0.9 to 2.3 eV too high. Nine of the alloy channels weren't compared, SiGe among them. The channel's gap, which the barrier for electrons subtracts, is unchecked, as are the density, the permittivity and the bonds.", "properties": {}}, "known_limit": "Where our DFT code holds a lanthanide's 4f shell in the core, it uses pslibrary's PAW files with an added f projector. That projector was set by agreement with VASP, so a repeat in VASP isn't wholly independent.", "caveats": ["The potential feels no long-range field, and it sets where the ions near the interface end up, and so the interface's dipole. Melting eight pairs again in r²SCAN moved their mean barriers by up to 0.7 eV, and the standard errors leave that out.", "A stack has a gap if r²SCAN gives it over 0.3 eV at its one k-point. The others are averaged in, and the mean is unsound if they are the majority.", "The learned potential treated Nd as La. DFT has Nd with its 4f shell in the core, so the edges leave out any 4f levels.", "By our own rule, a cell is partly crystallised if its cations' strongest Bragg peak is over half a perfect crystal's. Glassy ones have 0.15 to 0.4 of it, and some lie between.", "The hybrid's gaps of these glasses can miss those of real films by about 2 eV either way. Silica's is 9.9 eV against a measured 8.9 (Afanas'ev and Stesmans, 2000)."], "this_stack": {"electron_barrier_ev": 1.939, "hole_barrier_ev": 2.702, "r2scan_gap_at_one_k_point_ev": 1.341}, "mean_of_all_stacks": {"electron_barrier_ev": 2.08, "hole_barrier_ev": 2.563, "percent_with_a_gap": 100.0}, "partly_crystallised": false, "strongest_bragg_peak_of_the_cations": 0.205, "mean_atom_of_the_channel_faces": {"bonds_to_insulator_anions": 2.062, "bonds_to_insulator_cations": 0.125, "bonds_along_the_face": 0.0, "share_with_under_four_bonds": 0.0}, "largest_force_left_ev_angstrom": 0.061, "quench_ps": 14.4, "structure_from_learned_potential": {"lattice_angstrom": [[11.782, 0.0, 0.0], [0.0, 11.782, 0.0], [0.0, 0.0, 33.263]], "sites_fractional": [["Ga", 0.0146, 0.0358, 0.4417], ["In", 0.2436, 0.2416, 0.4284], ["Ga", 0.9904, 0.4952, 0.4457], ["In", 0.2941, 0.8215, 0.4385], ["Ga", 0.5337, 0.0112, 0.4286], ["In", 0.7232, 0.2349, 0.4475], ["Ga", 0.508, 0.505, 0.463], ["In", 0.7164, 0.7328, 0.4505], ["As", 0.1132, 0.3897, 0.3961], ["As", 0.3983, 0.1307, 0.3918], ["As", 0.1134, 0.8893, 0.3999], ["As", 0.3951, 0.6386, 0.4055], ["As", 0.6088, 0.3854, 0.4053], ["As", 0.882, 0.1421, 0.3998], ["As", 0.631, 0.8629, 0.3935], ["As", 0.88, 0.632, 0.4044], ["Ga", 0.001, 0.257, 0.3537], ["In", 0.2516, 0.0023, 0.3522], ["Ga", 0.9987, 0.7516, 0.3563], ["In", 0.261, 0.5157, 0.3563], ["Ga", 0.5084, 0.2644, 0.3532], ["In", 0.7614, 0.0066, 0.354], ["Ga", 0.4986, 0.7471, 0.3536], ["In", 0.751, 0.5015, 0.3575], ["As", 0.1151, 0.125, 0.3099], ["As", 0.385, 0.375, 0.3099], ["As", 0.1151, 0.625, 0.3099], ["As", 0.385, 0.875, 0.3099], ["As", 0.6151, 0.125, 0.3099], ["As", 0.885, 0.375, 0.3099], ["As", 0.6151, 0.625, 0.3099], ["As", 0.885, 0.875, 0.3099], ["Ga", 0.0, 0.0, 0.2656], ["In", 0.25, 0.25, 0.2656], ["Ga", 0.0, 0.5, 0.2656], ["In", 0.25, 0.75, 0.2656], ["Ga", 0.5, 0.0, 0.2656], ["In", 0.75, 0.25, 0.2656], ["Ga", 0.5, 0.5, 0.2656], ["In", 0.75, 0.75, 0.2656], ["As", 0.1151, 0.375, 0.2214], ["As", 0.385, 0.125, 0.2214], ["As", 0.1151, 0.875, 0.2214], ["As", 0.385, 0.625, 0.2214], ["As", 0.6151, 0.375, 0.2214], ["As", 0.885, 0.125, 0.2214], ["As", 0.6151, 0.875, 0.2214], ["As", 0.885, 0.625, 0.2214], ["Ga", 0.0, 0.25, 0.1771], ["In", 0.25, 0.0, 0.1771], ["Ga", 0.0, 0.75, 0.1771], ["In", 0.25, 0.5, 0.1771], ["Ga", 0.5, 0.25, 0.1771], ["In", 0.75, 0.0, 0.1771], ["Ga", 0.5, 0.75, 0.1771], ["In", 0.75, 0.5, 0.1771], ["As", 0.1151, 0.125, 0.1328], ["As", 0.385, 0.375, 0.1328], ["As", 0.1151, 0.625, 0.1328], ["As", 0.385, 0.875, 0.1328], ["As", 0.6151, 0.125, 0.1328], ["As", 0.885, 0.375, 0.1328], ["As", 0.6151, 0.625, 0.1328], ["As", 0.885, 0.875, 0.1328], ["Ga", 0.0046, 0.9916, 0.0875], ["In", 0.2528, 0.2477, 0.0893], ["Ga", 0.0021, 0.4977, 0.0871], ["In", 0.2501, 0.7485, 0.0866], ["Ga", 0.5013, 0.9949, 0.0908], ["In", 0.7568, 0.2468, 0.0892], ["Ga", 0.5038, 0.4959, 0.0927], ["In", 0.7533, 0.7476, 0.0863], ["As", 0.138, 0.3835, 0.0423], ["As", 0.3864, 0.1149, 0.0478], ["As", 0.1145, 0.8636, 0.0377], ["As", 0.3934, 0.6131, 0.0463], ["As", 0.619, 0.3787, 0.0495], ["As", 0.8935, 0.1215, 0.0432], ["As", 0.6068, 0.8734, 0.0439], ["As", 0.8799, 0.6111, 0.0406], ["Ga", 0.0299, 0.2442, 0.0051], ["In", 0.2446, 0.0111, 0.9998], ["Ga", 0.002, 0.7176, 0.9936], ["In", 0.3179, 0.4608, 0.9963], ["Ga", 0.51, 0.2433, 0.0097], ["In", 0.7167, 0.032, 0.0064], ["Ga", 0.4985, 0.7322, 0.9996], ["In", 0.7051, 0.5238, 0.9969], ["O", 0.7842, 0.7981, 0.5026], ["Ga", 0.6782, 0.7555, 0.6245], ["O", 0.2355, 0.6377, 0.768], ["O", 0.8655, 0.7056, 0.7363], ["Ga", 0.8516, 0.9529, 0.84], ["O", 0.9063, 0.8894, 0.887], ["O", 0.4615, 0.2466, 0.9045], ["O", 0.2465, 0.8407, 0.5016], ["O", 0.702, 0.1981, 0.6022], ["Nd", 0.4247, 0.9642, 0.5237], ["O", 0.0231, 0.2914, 0.5348], ["O", 0.0004, 0.6404, 0.8692], ["O", 0.132, 0.4067, 0.9187], ["O", 0.6172, 0.1928, 0.8241], ["Ga", 0.2644, 0.945, 0.6367], ["O", 0.3964, 0.3089, 0.9783], ["O", 0.3085, 0.4142, 0.766], ["Nd", 0.5967, 0.0798, 0.9131], ["O", 0.7671, 0.2325, 0.51], ["O", 0.4238, 0.9318, 0.4568], ["O", 0.6346, 0.0798, 0.4629], ["O", 0.6456, 0.609, 0.7597], ["Nd", 0.6251, 0.3385, 0.555], ["Ga", 0.9226, 0.3954, 0.8075], ["O", 0.7474, 0.6627, 0.8787], ["O", 0.9593, 0.7957, 0.6572], ["O", 0.1281, 0.1337, 0.4622], ["O", 0.6342, 0.405, 0.9566], ["O", 0.255, 0.3058, 0.4869], ["Ga", 0.0156, 0.4693, 0.9513], ["Ga", 0.1412, 0.2175, 0.5095], ["O", 0.566, 0.3547, 0.7509], ["Nd", 0.9973, 0.9791, 0.7536], ["O", 0.8829, 0.1633, 0.9019], ["O", 0.5075, 0.3667, 0.4976], ["O", 0.1339, 0.8223, 0.9187], ["Nd", 0.384, 0.4958, 0.6178], ["Nd", 0.926, 0.9792, 0.6406], ["Nd", 0.0864, 0.9447, 0.5421], ["O", 0.0447, 0.4349, 0.7705], ["O", 0.5868, 0.8149, 0.703], ["O", 0.7111, 0.6677, 0.5765], ["O", 0.0951, 0.8243, 0.8328], ["O", 0.0336, 0.0933, 0.6895], ["O", 0.553, 0.9008, 0.9298], ["Nd", 0.6221, 0.5779, 0.8333], ["O", 0.4223, 0.5986, 0.6858], ["Ga", 0.8814, 0.3415, 0.5158], ["O", 0.3747, 0.9433, 0.5943], ["Nd", 0.5996, 0.4934, 0.6984], ["Ga", 0.2584, 0.7916, 0.759], ["O", 0.7583, 0.2501, 0.6914], ["O", 0.3623, 0.8302, 0.7215], ["O", 0.7624, 0.6469, 0.6535], ["Ga", 0.1647, 0.1688, 0.6733], ["Ga", 0.3992, 0.7777, 0.5945], ["O", 0.1135, 0.1026, 0.8889], ["Ga", 0.4178, 0.3282, 0.7346], ["O", 0.767, 0.9976, 0.9477], ["O", 0.7952, 0.9722, 0.7174], ["Nd", 0.6916, 0.8168, 0.7659], ["O", 0.2663, 0.2911, 0.8535], ["O", 0.5679, 0.7704, 0.8227], ["Nd", 0.7332, 0.7987, 0.9295], ["Ga", 0.3017, 0.5356, 0.8031], ["O", 0.6927, 0.4297, 0.6273], ["Ga", 0.796, 0.5725, 0.7531], ["Ga", 0.576, 0.6449, 0.5419], ["O", 0.5234, 0.5149, 0.5667], ["Nd", 0.7736, 0.0033, 0.5208], ["Nd", 0.0617, 0.3945, 0.5988], ["O", 0.0649, 0.7433, 0.5543], ["O", 0.6093, 0.1553, 0.9796], ["O", 0.3093, 0.7946, 0.6467], ["Nd", 0.2225, 0.6531, 0.5166], ["Nd", 0.9415, 0.3471, 0.7101], ["O", 0.1091, 0.8226, 0.7483], ["O", 0.4631, 0.003, 0.8525], ["O", 0.8564, 0.5492, 0.8024], ["O", 0.365, 0.534, 0.4895], ["O", 0.1241, 0.1394, 0.9773], ["Ga", 0.4432, 0.7526, 0.6819], ["O", 0.5902, 0.9999, 0.7708], ["Nd", 0.9693, 0.0045, 0.9421], ["Nd", 0.6923, 0.1931, 0.7516], ["O", 0.2831, 0.3811, 0.5637], ["O", 0.4802, 0.7698, 0.5447], ["Nd", 0.1786, 0.255, 0.78], ["Ga", 0.5006, 0.398, 0.9262], ["O", 0.3788, 0.1986, 0.7623], ["Ga", 0.2912, 0.2249, 0.5824], ["Ga", 0.9896, 0.167, 0.8621], ["Ga", 0.026, 0.7895, 0.8817], ["O", 0.944, 0.5753, 0.5996], ["O", 0.2232, 0.1254, 0.5451], ["O", 0.0392, 0.3038, 0.838], ["O", 0.9119, 0.9798, 0.5721], ["Ga", 0.5928, 0.0404, 0.8234], ["O", 0.8829, 0.3971, 0.4651], ["O", 0.3529, 0.8082, 0.8816], ["O", 0.9479, 0.3359, 0.9704], ["O", 0.1969, 0.535, 0.8451], ["O", 0.4373, 0.5237, 0.8262], ["O", 0.1948, 0.5076, 0.6358], ["O", 0.8687, 0.8558, 0.7973], ["Ga", 0.3588, 0.3926, 0.5141], ["O", 0.945, 0.0685, 0.8217], ["O", 0.4457, 0.2201, 0.5855], ["O", 0.3344, 0.8741, 0.7986], ["O", 0.1823, 0.2347, 0.6225], ["O", 0.5876, 0.421, 0.8781], ["O", 0.375, 0.764, 0.9659], ["O", 0.9234, 0.3233, 0.637], ["O", 0.8576, 0.4181, 0.8608], ["O", 0.7986, 0.479, 0.7109], ["Ga", 0.8684, 0.5672, 0.8802], ["Ga", 0.6676, 0.9442, 0.6875], ["O", 0.0907, 0.6029, 0.9673], ["Ga", 0.7899, 0.5403, 0.6065], ["O", 0.5601, 0.0586, 0.6875], ["O", 0.705, 0.9803, 0.8563], ["O", 0.6122, 0.6113, 0.4869], ["Ga", 0.902, 0.6704, 0.6833], ["O", 0.1657, 0.0617, 0.7839], ["O", 0.0286, 0.5758, 0.6886], ["O", 0.1228, 0.9266, 0.615], ["Nd", 0.4666, 0.3148, 0.8345], ["Nd", 0.5525, 0.0734, 0.6147], ["Nd", 0.2102, 0.9704, 0.8457], ["O", 0.6274, 0.6721, 0.9755], ["O", 0.9593, 0.9876, 0.4897], ["O", 0.0468, 0.5721, 0.4906], ["O", 0.5939, 0.0057, 0.5518], ["O", 0.8119, 0.4466, 0.5515], ["O", 0.326, 0.0166, 0.9416], ["O", 0.3755, 0.4987, 0.9357], ["Nd", 0.2668, 0.2149, 0.9237], ["Nd", 0.0257, 0.6752, 0.7912], ["O", 0.8548, 0.2896, 0.7734], ["O", 0.1561, 0.2956, 0.7078], ["O", 0.2839, 0.0596, 0.6738], ["Ga", 0.1511, 0.3962, 0.8639], ["Ga", 0.4449, 0.847, 0.8381], ["Nd", 0.4095, 0.0179, 0.7345], ["Nd", 0.2104, 0.5023, 0.7068], ["Nd", 0.1115, 0.705, 0.6241], ["Ga", 0.7694, 0.2913, 0.6387], ["O", 0.4123, 0.3782, 0.683], ["O", 0.912, 0.8103, 0.9639], ["O", 0.7112, 0.9074, 0.6342], ["O", 0.5215, 0.7384, 0.6287], ["Ga", 0.3993, 0.8797, 0.9297], ["O", 0.8714, 0.518, 0.9344], ["Nd", 0.2427, 0.6506, 0.9148], ["Nd", 0.8998, 0.6544, 0.5312], ["Nd", 0.7867, 0.333, 0.9181], ["O", 0.2969, 0.6594, 0.5825]]}, "structure_after_r2scan": {"lattice_angstrom": [[11.782, 0.0, 0.0], [0.0, 11.782, 0.0], [0.0, 0.0, 33.263]], "sites_fractional": [["Ga", 0.0116, 0.0336, 0.443], ["In", 0.2413, 0.2429, 0.431], ["Ga", 0.983, 0.4913, 0.4476], ["In", 0.2905, 0.8185, 0.4407], ["Ga", 0.5315, 0.0098, 0.4311], ["In", 0.7234, 0.2333, 0.4492], ["Ga", 0.4971, 0.5018, 0.4661], ["In", 0.7129, 0.7264, 0.4529], ["As", 0.1104, 0.3892, 0.3974], ["As", 0.3962, 0.1317, 0.3938], ["As", 0.1115, 0.8863, 0.4008], ["As", 0.393, 0.6383, 0.4063], ["As", 0.6042, 0.3817, 0.4068], ["As", 0.88, 0.1408, 0.4003], ["As", 0.6286, 0.86, 0.3953], ["As", 0.8763, 0.6296, 0.405], ["Ga", 0.9999, 0.2553, 0.3545], ["In", 0.2507, 0.0014, 0.3537], ["Ga", 0.997, 0.75, 0.3569], ["In", 0.2594, 0.5139, 0.3574], ["Ga", 0.5074, 0.2628, 0.354], ["In", 0.759, 0.0039, 0.3553], ["Ga", 0.4979, 0.7463, 0.3544], ["In", 0.7474, 0.4977, 0.3587], ["As", 0.1151, 0.125, 0.3099], ["As", 0.385, 0.375, 0.3099], ["As", 0.1151, 0.625, 0.3099], ["As", 0.385, 0.875, 0.3099], ["As", 0.6151, 0.125, 0.3099], ["As", 0.885, 0.375, 0.3099], ["As", 0.6151, 0.625, 0.3099], ["As", 0.885, 0.875, 0.3099], ["Ga", 0.0, 0.0, 0.2656], ["In", 0.25, 0.25, 0.2656], ["Ga", 0.0, 0.5, 0.2656], ["In", 0.25, 0.75, 0.2656], ["Ga", 0.5, 0.0, 0.2656], ["In", 0.75, 0.25, 0.2656], ["Ga", 0.5, 0.5, 0.2656], ["In", 0.75, 0.75, 0.2656], ["As", 0.1151, 0.375, 0.2214], ["As", 0.385, 0.125, 0.2214], ["As", 0.1151, 0.875, 0.2214], ["As", 0.385, 0.625, 0.2214], ["As", 0.6151, 0.375, 0.2214], ["As", 0.885, 0.125, 0.2214], ["As", 0.6151, 0.875, 0.2214], ["As", 0.885, 0.625, 0.2214], ["Ga", 0.0, 0.25, 0.1771], ["In", 0.25, 0.0, 0.1771], ["Ga", 0.0, 0.75, 0.1771], ["In", 0.25, 0.5, 0.1771], ["Ga", 0.5, 0.25, 0.1771], ["In", 0.75, 0.0, 0.1771], ["Ga", 0.5, 0.75, 0.1771], ["In", 0.75, 0.5, 0.1771], ["As", 0.1151, 0.125, 0.1328], ["As", 0.385, 0.375, 0.1328], ["As", 0.1151, 0.625, 0.1328], ["As", 0.385, 0.875, 0.1328], ["As", 0.6151, 0.125, 0.1328], ["As", 0.885, 0.375, 0.1328], ["As", 0.6151, 0.625, 0.1328], ["As", 0.885, 0.875, 0.1328], ["Ga", 0.003, 0.992, 0.086], ["In", 0.2527, 0.2476, 0.0888], ["Ga", 0.0012, 0.4975, 0.0858], ["In", 0.2507, 0.7478, 0.0854], ["Ga", 0.5025, 0.9926, 0.09], ["In", 0.7542, 0.2496, 0.0878], ["Ga", 0.503, 0.4962, 0.0908], ["In", 0.7538, 0.7469, 0.0851], ["As", 0.1369, 0.3825, 0.0411], ["As", 0.381, 0.1081, 0.0474], ["As", 0.1124, 0.8615, 0.036], ["As", 0.3916, 0.6114, 0.0436], ["As", 0.6106, 0.3742, 0.0458], ["As", 0.8902, 0.1224, 0.0414], ["As", 0.6057, 0.8711, 0.0419], ["As", 0.8777, 0.6086, 0.0379], ["Ga", 0.03, 0.2416, 0.003], ["In", 0.2398, 0.0102, 0.9965], ["Ga", 0.0009, 0.7181, 0.9902], ["In", 0.3154, 0.4558, 0.9933], ["Ga", 0.4971, 0.2344, 0.0065], ["In", 0.7137, 0.0309, 0.0034], ["Ga", 0.497, 0.7313, 0.9959], ["In", 0.6982, 0.5235, 0.9945], ["O", 0.7856, 0.7942, 0.5037], ["Ga", 0.6742, 0.7538, 0.6244], ["O", 0.2184, 0.6346, 0.7664], ["O", 0.8546, 0.7054, 0.7351], ["Ga", 0.8407, 0.9523, 0.8384], ["O", 0.8995, 0.8888, 0.8849], ["O", 0.4623, 0.2496, 0.9025], ["O", 0.2401, 0.8306, 0.503], ["O", 0.6875, 0.1906, 0.6031], ["Nd", 0.4242, 0.9376, 0.5261], ["O", 0.0166, 0.2966, 0.537], ["O", 0.9932, 0.6461, 0.8612], ["O", 0.1401, 0.3969, 0.9184], ["O", 0.6022, 0.188, 0.8227], ["Ga", 0.2544, 0.932, 0.6379], ["O", 0.3746, 0.2947, 0.9776], ["O", 0.3025, 0.4097, 0.7649], ["Nd", 0.5943, 0.0793, 0.9108], ["O", 0.7598, 0.23, 0.5125], ["O", 0.4186, 0.9314, 0.4583], ["O", 0.6409, 0.0744, 0.4629], ["O", 0.6458, 0.5999, 0.7593], ["Nd", 0.6179, 0.3311, 0.557], ["Ga", 0.9215, 0.392, 0.8057], ["O", 0.7424, 0.6611, 0.8773], ["O", 0.9447, 0.7819, 0.653], ["O", 0.1186, 0.1397, 0.4614], ["O", 0.6393, 0.4048, 0.9512], ["O", 0.2495, 0.2999, 0.4903], ["Ga", 0.0249, 0.4695, 0.949], ["Ga", 0.1295, 0.2139, 0.5109], ["O", 0.5569, 0.3444, 0.7517], ["Nd", 0.992, 0.9821, 0.7558], ["O", 0.8841, 0.1659, 0.9008], ["O", 0.5, 0.3637, 0.4998], ["O", 0.1341, 0.8237, 0.913], ["Nd", 0.3716, 0.4838, 0.6221], ["Nd", 0.9224, 0.9654, 0.6413], ["Nd", 0.0805, 0.9375, 0.5456], ["O", 0.0421, 0.4158, 0.765], ["O", 0.5926, 0.8111, 0.7032], ["O", 0.7031, 0.6617, 0.5769], ["O", 0.0837, 0.8357, 0.8283], ["O", 0.0202, 0.0843, 0.6915], ["O", 0.5525, 0.9004, 0.9284], ["Nd", 0.6164, 0.5822, 0.8301], ["O", 0.4521, 0.5932, 0.6783], ["Ga", 0.8727, 0.341, 0.5181], ["O", 0.3583, 0.9331, 0.5936], ["Nd", 0.6026, 0.4764, 0.6973], ["Ga", 0.2507, 0.7886, 0.7555], ["O", 0.7427, 0.2482, 0.6929], ["O", 0.366, 0.8198, 0.7206], ["O", 0.7493, 0.6379, 0.6531], ["Ga", 0.154, 0.1554, 0.6746], ["Ga", 0.3849, 0.766, 0.5963], ["O", 0.1074, 0.0959, 0.8858], ["Ga", 0.4097, 0.3218, 0.7327], ["O", 0.764, 0.0001, 0.9446], ["O", 0.7905, 0.9732, 0.7184], ["Nd", 0.6887, 0.8123, 0.7635], ["O", 0.2677, 0.2854, 0.8511], ["O", 0.5644, 0.7704, 0.8188], ["Nd", 0.7326, 0.8009, 0.9268], ["Ga", 0.2954, 0.5366, 0.8008], ["O", 0.6855, 0.4194, 0.628], ["Ga", 0.7952, 0.5653, 0.7514], ["Ga", 0.567, 0.6317, 0.5445], ["O", 0.5143, 0.5035, 0.5704], ["Nd", 0.7743, 0.9952, 0.5217], ["Nd", 0.0577, 0.3805, 0.6023], ["O", 0.0575, 0.7369, 0.557], ["O", 0.6006, 0.1502, 0.9769], ["O", 0.2962, 0.7802, 0.6472], ["Nd", 0.2111, 0.6477, 0.5195], ["Nd", 0.9275, 0.3242, 0.7105], ["O", 0.1036, 0.8278, 0.7445], ["O", 0.4516, 0.9963, 0.8511], ["O", 0.8652, 0.5464, 0.7992], ["O", 0.3533, 0.529, 0.4927], ["O", 0.1188, 0.135, 0.9736], ["Ga", 0.4515, 0.7476, 0.6813], ["O", 0.5857, 0.9976, 0.769], ["Nd", 0.9657, 0.0065, 0.9374], ["Nd", 0.6839, 0.1896, 0.7544], ["O", 0.2772, 0.3683, 0.5678], ["O", 0.4659, 0.7528, 0.5458], ["Nd", 0.1765, 0.2514, 0.7797], ["Ga", 0.506, 0.4017, 0.9207], ["O", 0.3642, 0.1889, 0.757], ["Ga", 0.2819, 0.2088, 0.5831], ["Ga", 0.9865, 0.1645, 0.8587], ["Ga", 0.022, 0.7911, 0.8776], ["O", 0.9383, 0.5583, 0.6001], ["O", 0.2014, 0.115, 0.5465], ["O", 0.0403, 0.304, 0.8364], ["O", 0.9056, 0.9773, 0.5731], ["Ga", 0.5801, 0.0353, 0.822], ["O", 0.8775, 0.3889, 0.4661], ["O", 0.3519, 0.801, 0.879], ["O", 0.9518, 0.3388, 0.9686], ["O", 0.2034, 0.533, 0.847], ["O", 0.4353, 0.5257, 0.8204], ["O", 0.1831, 0.4958, 0.6401], ["O", 0.8622, 0.8542, 0.7959], ["Ga", 0.3518, 0.388, 0.5182], ["O", 0.9221, 0.0746, 0.8191], ["O", 0.4359, 0.1954, 0.5827], ["O", 0.3255, 0.8712, 0.7958], ["O", 0.174, 0.2213, 0.6239], ["O", 0.5806, 0.4267, 0.8718], ["O", 0.3731, 0.762, 0.9619], ["O", 0.9152, 0.3079, 0.6384], ["O", 0.853, 0.4166, 0.8583], ["O", 0.8053, 0.4762, 0.7081], ["Ga", 0.8665, 0.568, 0.8759], ["Ga", 0.6671, 0.9433, 0.6869], ["O", 0.0964, 0.6063, 0.9635], ["Ga", 0.7807, 0.5313, 0.6064], ["O", 0.5491, 0.0462, 0.6834], ["O", 0.6944, 0.9799, 0.8554], ["O", 0.6029, 0.6074, 0.4889], ["Ga", 0.8884, 0.6628, 0.6823], ["O", 0.1484, 0.0645, 0.7881], ["O", 0.0227, 0.5831, 0.6895], ["O", 0.1117, 0.9178, 0.6171], ["Nd", 0.4622, 0.3194, 0.8317], ["Nd", 0.5479, 0.0581, 0.6118], ["Nd", 0.2097, 0.9657, 0.8456], ["O", 0.6279, 0.6746, 0.9718], ["O", 0.9608, 0.9878, 0.4916], ["O", 0.0356, 0.5682, 0.4931], ["O", 0.5943, 0.9846, 0.5508], ["O", 0.7931, 0.4457, 0.5512], ["O", 0.323, 0.0159, 0.9379], ["O", 0.3819, 0.4988, 0.9346], ["Nd", 0.2683, 0.2114, 0.9212], ["Nd", 0.0106, 0.6922, 0.7876], ["O", 0.8439, 0.2864, 0.7736], ["O", 0.1415, 0.2837, 0.708], ["O", 0.2725, 0.0454, 0.6759], ["Ga", 0.1553, 0.3928, 0.8632], ["Ga", 0.4377, 0.8415, 0.834], ["Nd", 0.4098, 0.0107, 0.7307], ["Nd", 0.1765, 0.487, 0.7112], ["Nd", 0.1033, 0.6912, 0.6261], ["Ga", 0.7601, 0.2802, 0.6395], ["O", 0.4151, 0.3713, 0.6812], ["O", 0.91, 0.8114, 0.961], ["O", 0.7161, 0.9049, 0.6344], ["O", 0.5173, 0.7685, 0.6281], ["Ga", 0.3993, 0.8797, 0.926], ["O", 0.885, 0.5194, 0.9297], ["Nd", 0.2477, 0.6525, 0.9137], ["Nd", 0.8962, 0.6506, 0.5348], ["Nd", 0.8028, 0.3373, 0.9181], ["O", 0.2848, 0.6449, 0.5841]]}, "definitions": "The barrier for holes is the channel's valence edge less the insulator's, and that for electrons is the insulator's conduction edge less the channel's. By our own rule, the glass's valence edge passes over one filled level for every 20 anions, which in oxides usually puts it 0.2 to 0.7 eV under the highest, and with nitrogen can put it further. Its conduction edge passes over up to as many empty levels that are spread over fewer than ten atoms.", "run_times": ["r²SCAN and HSE06 on the channel's crystal in our DFT code (8 atoms): 279 s on 16 vCPUs (AMD EPYC).", "melt, quench and vibrations of the glass with PET-MAD, 6 runs (105 atoms): 993 to 2,172 s each on 4 vCPUs (AMD EPYC, Intel Xeon).", "r²SCAN relaxation of the glass in our DFT code, 6 runs (105 atoms): 308 to 794 s each on 16 vCPUs (AMD EPYC, Intel Xeon).", "levels of the glass in our DFT code, once with HSE06 and twice with dielectric-dependent PBE0, 6 runs (105 atoms): 303 to 572 s each on 16 vCPUs (AMD EPYC, Intel Xeon).", "melt and quench of the insulator on the channel with PET-MAD, 10 runs (245 atoms): 1,145 to 1,378 s each on 16 vCPUs (AMD EPYC).", "r²SCAN relaxation of the stack in our DFT code, 10 runs (245 atoms): 418 to 848 s each on 16 vCPUs (AMD EPYC, Intel Xeon)."]}